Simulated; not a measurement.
{"material": "amorphous Ta₆₇N₃₃", "nominal_atomic_percent": {"N": 33.0, "Ta": 67.0}, "how_its_cells_were_made": "The learned potential PET-MAD-S 1.6 cooled 6 melts of about 100 atoms (starting temperature 4400 to 4500 K) at 98 to 300 K/ps, with its pressure corrected to DFT's, to 45% of their starting temperature, and then to 300 K in a few ps. VASP, in r²SCAN at one k-point, without spin, then relaxed each glass's atoms and volume at 0 K. Springs keep nitrogen atoms from pairing while a cell is hot, so a real melt might lose that nitrogen as gas. So fast a quench leaves more disorder than a real glass has, and the composition may really crystallise or unmix.", "cell": "Number 2 of 6. One cell's values scatter about the glass's.", "atoms_in_the_cell": {"N": 33, "Ta": 67}, "structure": {"method": "A learned potential's quench, relaxed in r²SCAN by VASP.", "cubic_cell_side_angstrom": 11.279, "positions_angstrom": {"N": [[8.08, 1.71, 3.61], [7.55, 6.73, 6.46], [1.23, 1.08, 0.8], [9.57, 0.65, 6.43], [11.19, 3.14, 10.45], [6.55, 4.54, 1.99], [7.13, 10.4, 2.65], [2.52, 9.52, 2.5], [8.6, 4.26, 4.33], [1.38, 5.05, 0.54], [9.69, 5.75, 7.85], [11.21, 8.52, 4.97], [3.61, 10.92, 0.81], [4.42, 1.74, 2.49], [10.34, 10.69, 9.59], [6.82, 3.83, 6.42], [1.86, 2.24, 3.74], [6.88, 9.98, 8.62], [4.87, 2.56, 8.08], [2.54, 2.37, 9.49], [3.57, 9.15, 5.85], [2.84, 9.72, 9.75], [2.18, 5.4, 6.11], [8.6, 8.22, 4.18], [10.44, 6.08, 1.85], [1.22, 7.31, 8.41], [4.38, 8.31, 8.17], [8.74, 0.2, 0.18], [6.49, 0.33, 5.22], [1.01, 1.84, 6.82], [3.69, 5.42, 2.48], [9.61, 2.26, 1.29], [5.71, 5.97, 4.5]], "Ta": [[8.74, 4.39, 6.49], [7.79, 6.31, 8.57], [2.87, 8.97, 0.41], [0.1, 2.0, 2.66], [6.68, 3.68, 8.61], [3.51, 4.33, 7.48], [0.48, 8.64, 7.04], [4.92, 9.6, 9.63], [3.13, 7.24, 6.93], [5.91, 0.85, 9.0], [1.02, 6.61, 4.8], [1.82, 5.82, 9.63], [3.52, 5.7, 0.4], [4.36, 3.29, 10.2], [2.8, 7.39, 2.7], [3.7, 5.28, 4.62], [1.9, 4.28, 2.7], [10.54, 4.17, 0.92], [9.7, 9.47, 0.13], [7.57, 11.07, 6.95], [0.78, 9.38, 9.82], [5.95, 2.06, 6.25], [2.82, 0.41, 2.65], [1.97, 9.32, 4.51], [7.21, 9.7, 4.64], [2.51, 0.43, 10.33], [4.46, 10.96, 5.33], [8.14, 3.38, 2.42], [0.77, 2.93, 8.53], [0.38, 5.53, 7.35], [7.61, 8.35, 2.23], [0.55, 10.35, 1.65], [4.85, 9.7, 2.38], [3.1, 1.51, 7.47], [9.26, 9.44, 8.4], [9.47, 7.48, 6.11], [10.33, 10.5, 5.1], [4.91, 8.05, 4.73], [5.83, 5.59, 6.49], [6.29, 8.36, 7.26], [3.77, 2.44, 4.47], [1.22, 3.51, 5.52], [9.61, 4.19, 9.44], [1.41, 0.64, 5.19], [5.0, 1.05, 0.49], [0.64, 7.0, 0.66], [9.1, 0.34, 2.33], [0.11, 0.18, 7.83], [7.82, 2.07, 10.97], [2.84, 10.03, 7.64], [6.67, 4.88, 11.15], [5.67, 6.29, 2.47], [7.49, 8.41, 10.1], [10.38, 7.18, 9.43], [8.93, 1.9, 8.06], [7.01, 10.56, 0.53], [8.9, 6.55, 0.54], [10.43, 4.94, 3.65], [9.51, 2.12, 4.94], [1.76, 3.01, 0.14], [4.74, 3.62, 1.92], [5.44, 7.79, 0.3], [10.32, 7.79, 3.06], [7.79, 6.29, 4.31], [10.64, 1.03, 10.87], [4.86, 6.35, 9.19], [6.18, 0.98, 3.27]]}}, "density": {"method": "The volume that VASP's r²SCAN gave after the learned potential's quench.", "known_error": "Against 31 measured amorphous metals it was 3% high on average, and its root-mean-square error in a change was 9%.", "g_per_cm3": 14.6}, "resistivity": {"method": "Calculated by the Kubo–Greenwood formula, in r²SCAN without spin, by our plane-wave PAW DFT code, at 500 eV on a shifted 3×3×3 mesh. The formula's delta function is broadened to a half-width of 0.1 eV at 1/e of its height. The conductivity is averaged over the axes. The structure is VASP's relaxed one, with no thermal motion, so the temperature enters only by the Fermi function. Spin–orbit coupling, localisation beyond the cell, and a real sample's impurities, voids and surfaces are left out.", "known_error": "It narrowly missed our bar on 93 measured amorphous metals with under 40% of Mn, Fe and Co. It was about 10% low on average, and the root-mean-square error of the logarithm was 26% (32% among films), against 53% for one constant. By a split made afterwards, the 71 that are based on transition metals give 21% against 28%, with 83% of clearly different pairs in the right order, where our bar is 85%. All ten that measure over 300 µΩ cm came out at 0.4 to 0.7 of that. Only one of the 93 held nitrogen, and none was a boride or phosphide of an early transition metal.", "cautions": ["Some of these results are doubtful; see the notes after them."], "at_300_k_microohm_cm": 245.0, "at_other_broadenings_microohm_cm": {"0.05 eV": 286.0, "0.2 eV": 235.0, "0.4 eV": 220.0}, "notes_on_the_results": {"cautions": ["In this cell, Bragg reflections are stronger than in most of our glasses, and such partial order can lower the resistivity.", "In this cell, the program found no broadening at which the conductivity is level at 300 K.", "The ten checked alloys that were calculated at over 200 µΩ cm came out at 0.5 to 1.4 of their measured values, and mostly too low."]}}, "density_of_states": {"method": "Our sums over the same levels, in r²SCAN without spin, by our plane-wave PAW DFT code, each broadened by exp(−x²/s²) with s = 0.15 eV, and counting both spins.", "known_error": "It wasn't checked against measurements. A measured Sommerfeld coefficient is larger than the bare one, by the electrons' coupling to vibrations and spins.", "at_the_fermi_level_per_ev_and_atom": 0.42}, "run_times": ["r²SCAN ground state and Kubo–Greenwood sums in our DFT code (100 atoms): 257 s on 16 vCPUs (AMD EPYC)."]}